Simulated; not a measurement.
{"formula": "Y2RhIrAl4", "space_group": "Amm2", "property": "optical response and colour of a metal", "method": {"name": "r²SCAN", "program": "dft", "known_error": "In our tests on 21 metals, its reflectance near 633 nm missed the measured one by 4 percentage points in the median, but by 19 to 28 in copper, TiN and AuAl₂, and in an earlier test by 38 in VN."}, "notes": ["The spectrum is that of independent particles, without local fields or spin–orbit coupling. The free electrons' damping isn't calculated, but taken as 0.1 eV. The transitions between bands are smeared by 0.1 eV, and their lifetimes, which would smooth peaks and dips, are left out.", "A reflectance is a flat surface's at normal incidence, and the colour is that of its mirror reflection in daylight. They and ε are means over polarisations. The film is free-standing and has that mean ε, and the sunlight is AM1.5G. The sphere is far smaller than the wavelength, and a value for a range is a mean over photon energy. The dip is the lowest clear local minimum from 390 to 750 nm, and its place is only rough.", "The lowest plasmon is taken as the first energy at which ε₁ rises through zero with an ε₂ under 2, or under 5 if that zero is sharp. The strongest peak of energy loss can lie far higher. Over 8 eV ε₁ often grazes zero, so the plasmon can be many eV wide, and another zero could have counted. Its energy hasn't been tested against measurement."], "structure": {"cell": {"a": 7.121, "b": 4.165, "c": 10.224}, "sites": [["Y", "2a", 0, 0, 0], ["Y", "2b", 0.5, 0, 0.1271], ["Rh", "2a", 0, 0, 0.2762], ["Ir", "2b", 0.5, 0, 0.8474], ["Al", "4c", 0.1939, 0, 0.7204], ["Al", "4c", 0.3055, 0, 0.4044]], "relaxed_in": "r²SCAN", "starting_structure": "a calculated one from the Open Quantum Materials Database"}, "values": {"unscreened_plasma_energy_of_free_electrons_eV": 4.01, "least_unscreened_plasma_energy_over_polarisations_eV": 3.43, "polarisation_of_plasmon_and_onset": "along b", "lowest_plasmon_eV": 15.7, "interband_onset_eV": null, "reflectance_percent": {"450 nm": 44, "550 nm": 52, "633 nm": 58, "650 nm": 58}, "permittivity_at_633_nm": {"ε1": -3.4, "ε2": 17}, "dip_in_reflectance": {"wavelength_nm": 460, "reflectance_percent": 44}, "interband_ε2": {"0.5 eV": 51, "0.75 eV": 36, "1 eV": 26, "1.25 eV": 23, "1.5 eV": 19, "2 eV": 16, "3 eV": 13, "5 eV": 7.9}, "plasmonic_quality_−ε1/ε2_at_633_nm": 0.2, "colour_CIELAB": {"L*": 78, "a*": 3, "b*": 7, "C*": 8}, "sunlight_absorbed_by_an_opaque_piece_percent": 43, "daylight_through_a_10_nm_film_percent": 31, "width_of_hyperbolic_range_eV": 0.0, "absorption_of_a_small_sphere_in_water_um2_per_um3": {"400 to 700 nm": 19, "700 to 1350 nm": 6.1}, "mean_interband_ε2_from_800_to_2500_nm": 29}, "ground_state": {"method": "r²SCAN", "program": "dft", "energy_above_hull_meV_per_atom": 31, "magnetic_order": "none"}, "notes_on_the_results": {"notes": ["The free electrons' plasma energy is 4.01 eV (3.9 along a, 4.6 along b and 3.4 along c). The plasmon is given for light polarised along b, where the crystal conducts best. That polarisation's ε₁ first rises through zero at 3.41 eV, but with an ε₂ of 6.6 that is too damped to count as a plasmon. The lowest zero that is sharp, or has little loss, is the plasmon at 15.70 eV.", "For light polarised along b, the ε₂ of the transitions between bands is already over 1 at 0.3 eV, the lowest energy that is looked at, so no onset is given. A clear window, in which it stays under 1 just above the plasmon, is looked for only where the plasmon lies under 5 eV.", "At 633 nm, by axis, ε is −3.1 + 19i along a, −11 + 13i along b and 4.0 + 20i along c. Depending on the polarisation, it reflects 56% along a, 68% along b and 50% along c, a contrast of 18 points.", "The absorption of a small sphere of it in water has no strong, clear peak between 0.5 and 5 eV, but rises to 55 μm² per μm³ by 5 eV. The sphere's plasmon needs ε₁ near −3.5 and a small ε₂.", "From 1.28 eV to 2.96 eV, ε₁ is negative for one polarisation and positive for another, and that is the widest of several such stretches. But to count as hyperbolic it has to be larger in size than ε₂ in both, and no such range is 0.05 eV wide. Within that stretch it comes nearest at 1.70 eV, where ε is 0.75 + 20i along a, −11 + 24i along b and 8.0 + 18i along c."]}, "run_times": {"this_property": ["r²SCAN single point with independent-particle optics (8 atoms, 480 k-points, 240-point k-mesh for the optics, 101 bands, k·p interpolation between the k-points): 1.8 min on 4 vCPUs (AMD EPYC)."]}}